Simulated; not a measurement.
{"formula": "Cs2AgSnCl6", "space_group": "I4/mmm", "property": "electric field gradients and quadrupole couplings", "method": {"name": "r²SCAN+rVV10", "program": "dft", "known_error": "In our tests on 74 crystals, 83 quadrupole couplings of various elements lay typically 10% from the measured ones, and within 25% four times in five, though small ones can be far off."}, "notes": ["The gradients are for atoms at rest. Vzz is the tensor's principal value of largest size. A coupling is the size of eQVzz/h, for the isotope's tabulated quadrupole moment Q (Stone, IAEA, INDC(NDS)-0833, 2021). A site's number counts its element's sites in the structure's order.", "Spin–orbit coupling is left out, which can move the gradients at and beside Sn. In our tests it moved some heavy elements' by next to nothing, and Bi's in Bi₂Se₃ by over half."], "caution": "Some of these results are doubtful; see the notes after them.", "structure": {"cell": {"a": 7.438, "c": 10.486}, "sites": [["Cs", "4d", 0, 0.5, 0.25], ["Ag", "2a", 0, 0, 0], ["Sn", "2b", 0, 0, 0.5], ["Cl", "4e", 0, 0, 0.2508], ["Cl", "8h", 0.2516, 0.2516, 0]], "relaxed_in": "r²SCAN+rVV10", "starting_structure": "a calculated one from the Open Quantum Materials Database"}, "values": {"sites": {"Cs": {"Vzz_1e21_V_per_m2": -0.03}, "Ag": {"Vzz_1e21_V_per_m2": -0.27, "asymmetry": 0.0}, "Sn": {"Vzz_1e21_V_per_m2": 0.09, "asymmetry": 0.0}, "Cl1": {"Vzz_1e21_V_per_m2": 15.1, "asymmetry": 0.0, "Vzz_axis": "along c (along its bonds to Ag and Sn)", "isotope": "35Cl", "quadrupole_coupling_size_MHz": 29.8, "highest_NQR_line_MHz": 14.9}, "Cl2": {"Vzz_1e21_V_per_m2": 14.9, "asymmetry": 0.0, "Vzz_axis": "at right angles to c (along its bonds to Ag and Sn)", "isotope": "35Cl", "quadrupole_coupling_size_MHz": 29.5, "highest_NQR_line_MHz": 14.7}}}, "ground_state": {"method": "r²SCAN+rVV10", "program": "dft", "energy_above_hull_meV_per_atom": 54, "magnetic_order": "none"}, "notes_on_the_results": {"notes": ["By Löwdin's projections, Cl1's p orbital along the axis of Vzz holds 1.66 electrons, and the two across it 1.89 each on average; Cl2's p orbital along the axis of Vzz holds 1.66 electrons, and the two across it 1.89 each on average. These counts move charge from anions to cations, so they compare only between sites with like neighbours, and to about 0.03 electron. In our tests such counts followed large changes of a gradient, but not always those of about 10%.", "At Cs, Ag and Sn, a coarser mesh of k-points may change the gradient by up to a quarter, or by 0.04 × 10²¹ V/m² where it is small.", "At Cs the asymmetry comes out as 0.00, and 133Cs's coupling and highest NQR line as 0.0022 and 0.0005 MHz. Only Vzz is given as a value, and it shows only that the gradient is near zero, since in a metal so small a one may be mostly the k-mesh's noise.", "The remaining notes are on the crystal's structure and ground state.", "The crystal's structure is within 0.1 Å of space group Fm-3m.", "The crystal's relaxation began in space group I4/m with 10 atoms in the primitive cell, and ended within 0.03 Å of the higher symmetry of space group I4/mmm.", "In our runs, under 1% of the halogen-rich crystals that began from a measured structure were metals without moments. So the real crystal may distort, split its valences or take moments, and have a gap, though HSE06 seldom opened one in such a metal's own structure."]}, "run_times": {"this_property": ["r²SCAN+rVV10 single point with electric field gradients, 2 runs (10 atoms): 19 s (9×9×9 k-mesh) and 26 s (11×11×11 k-mesh) on 16 vCPUs (Intel Xeon).", "r²SCAN+rVV10 single point (10 atoms, 300 k-points): 9 s on 16 vCPUs (Intel Xeon).", "Together these used 14 vCPU-minutes."]}}